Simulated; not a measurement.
{"formula": "CsRbHgCl4", "space_group": "P2_1/m", "property": "spin–orbit splittings at the band edges", "method": {"name": "r²SCAN with spin–orbit coupling", "program": "dft", "known_error": "In our tests on 11 semiconductors with no atom heavier than tellurium, r²SCAN's split-off energies were typically 5% under the measured ones (in Carrier and Wei, arXiv:cond-mat/0403409), while its gaps are usually too narrow, and its spin splittings have had only one test against measurement (Sakano et al., arXiv:1205.3005)."}, "notes": ["The bands, and so the gap, were made self-consistent with spin–orbit coupling, with no atom moved.", "The crystal has an inversion, which with time reversal keeps every level twofold, so no band's spins are split.", "The remaining notes are on the crystal's structure and ground state.", "The gap of a halide in r²SCAN+rVV10 is typically 25 to 35% too narrow, by our tests."], "caution": "The crystal's structure or ground state is in some doubt; see the notes after the results.", "values": {"r²SCAN_gap_without_the_coupling_eV": 3.25, "r²SCAN_gap_with_the_coupling_eV": 3.24, "valence_top_at": "Γ", "conduction_bottom_at": "Γ", "valence_spin_splitting_meV": 0, "valence_spin_splitting_coefficient_α_eV_Å": 0, "conduction_spin_splitting_meV": 0, "conduction_spin_splitting_coefficient_α_eV_Å": 0}, "structure": {"cell": {"a": 6.684, "b": 7.315, "c": 10.085, "beta": 112.52}, "sites": [["Cs", "2e", 0.1622, 0.25, 0.4], ["Rb", "2e", 0.3132, 0.25, 0.9742], ["Hg", "2e", 0.6772, 0.25, 0.769], ["Cl", "2e", 0.9349, 0.25, 0.6507], ["Cl", "2e", 0.862, 0.25, 0.0432], ["Cl", "4f", 0.5652, 0.0213, 0.28]], "relaxed_in": "r²SCAN+rVV10", "starting_structure": "a calculated one from the Alexandria database"}, "ground_state": {"method": "r²SCAN+rVV10", "program": "dft", "energy_above_hull_meV_per_atom": 28, "magnetic_order": "none"}, "notes_on_the_results": {"notes": ["Without the coupling, neither edge is a threefold level that lies clear of the other bands, so no split-off energy is given.", "The remaining notes are on the crystal's structure and ground state.", "The crystal's relaxation moved far from the starting structure."]}, "run_times": {"this_property": ["r²SCAN single point (14 atoms, 24 k-points): 23 s on 4 vCPUs (Intel Xeon).", "r²SCAN single point (14 atoms, 90 k-points): 8 s on 16 vCPUs (AMD EPYC).", "r²SCAN single point with band energies (14 atoms, 24 k-points, bands at 64 k-points): 16 s on 16 vCPUs (Intel Xeon).", "r²SCAN single point with band energies (14 atoms, 24 k-points, bands at 12 k-points): 13 s on 4 vCPUs (Intel Xeon).", "r²SCAN+SOC single point with band energies (14 atoms, 24 k-points, with a search for the band edges over many further k-points): 12 s on 16 vCPUs (AMD EPYC).", "Together these used 12 vCPU-minutes."]}}